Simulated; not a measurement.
{"material": "amorphous SiO₂/largely crystalline HfO₂ with an oxide layer of 50% Ag and 50% V", "family": "dipole layers between amorphous silica and largely crystalline hafnia", "design": {"dopant": "Ag", "codopant": "V", "share": 50}, "added_cations_1e14_per_cm2": {"Ag": 3.63, "V": 3.63}, "method": "Learned potentials made this structure. NEP89 quenched the two films, and PET-MAD relaxed them, and then, with every mass set to 25 u, melted the middle of the stack at 5000 K, held it at 3200 K for 4.5 ps, cooled it to 1400 K in 9 ps and then to 100 K, and relaxed it. r²SCAN at 500 eV (PAW, Γ point, dipole correction) then relaxed it for up to 12 steps, towards 0.12 eV/Å. Atoms tagged 0 stayed where the potentials put them, and those tagged 2 moved as one body. The undoped stacks' and crystalline oxides' values were calculated beforehand in the DFT code, with the same PAW files. A threshold shift is the vacuum step of a blank, which is the same stack with a layer of HfO₂, less this stack's.", "check_against_measurements": "This method missed its check: for six elements, differences between mean shifts were 0.32 V off, where 0.25 was allowed and predicting no change gives 0.44. That supports a large change's direction, and not its size. The other quantities are unchecked. No measured shift was compared for Ag. No measured shift was compared for V.", "limits": "There is no silicon channel, gate metal or fixed charge, and the layer was put at the interface by hand. The potentials have no explicit long-range electrostatics. PET-MAD's energies favour large dipoles more than r²SCAN's do, so it probably exaggerates differences between layers. The slab's free faces can set its gap. The melt's height is fixed by an assumed volume for each oxide, which the added thickness mostly repeats.", "note": "This is one small glass. Its step scatters from glass to glass by 0.6 to 1.2 V, depending on the layer, so only the mean of many is a prediction. A state's shares are as the DFT code divides it among the atoms, and another division would give other shares.", "zero_of_the_shifts": "The blank only adds HfO₂ to HfO₂, which should shift nothing, yet its vacuum step lies 0.26 ± 0.05 V from that of the stack with no layer, for an unknown cause. So the zero of these shifts is unsure by about that much, and those from the blank were mostly more negative than the measured ones.", "threshold_shift_of_all_cells_V": {"mean": -0.588, "standard_error": 0.077, "cells": 123, "mean_from_the_stack_with_no_layer": -0.32}, "r2SCAN": {"vacuum_step_hafnia_less_silica_eV": -1.201, "slab_gap_eV": 0.837, "highest_filled_state_shares": {"O": 0.38, "Si": 0.0, "Hf": 0.03, "Ag": 0.56, "V": 0.03}, "lowest_empty_state_shares": {"O": 0.24, "Si": 0.0, "Hf": 0.01, "Ag": 0.01, "V": 0.74}, "threshold_shift_V": 0.202, "largest_force_left_eV_per_angstrom": 0.102, "dopants": {"Ag": {"effective_coordination_number": 3.79, "oxygen_bond_angstrom": 2.363, "share_of_its_oxygens_on_Si": 0.15, "share_of_its_oxygens_on_Hf": 0.54}, "V": {"effective_coordination_number": 3.85, "oxygen_bond_angstrom": 1.719, "share_of_its_oxygens_on_Si": 0.2, "share_of_its_oxygens_on_Hf": 0.4}}, "Si_O_Si_bridges": 46, "oxygens_on_one_Si": 4, "O_O_bonds": 0}, "structure_from_the_learned_potentials": {"cell_angstrom": [10.5, 10.5, 30.0], "elements": "O O Si Si Si Si O Si O O O Si O O O O O O O O Si Si Si Si O O O O O O O Si O O O O O O Si O Si O O O Si Si Si Si O O Si Si Si O O O Si O O O O O O Si Si Si O O O O O O Hf O O O Hf O Hf O O Hf Hf O Hf O O O O Hf O Hf Hf O O O O O O O O O O O O O O O O Hf O O Hf Hf O Hf O O O O Hf Hf Hf O Hf Hf Hf Hf O O O O O O Hf O O O O Hf Hf O O Hf Ag O O Ag V O O V O Ag O O O V O O O Ag O V", "tags": "01000011111001110101001001000010001001101101101111101111101100010011000011211122222122212221112211222121211111121222211212121221121122211211212111111111111111111111", "positions_angstrom": [[1.488, 1.186, 7.294], [3.62, 1.304, 10.429], [5.208, 3.607, 6.638], [2.001, 6.512, 8.859], [0.108, 1.765, 7.988], [2.524, 10.424, 7.068], [0.18, 4.011, 11.411], [8.012, 1.117, 12.276], [3.153, 5.683, 12.636], [3.46, 0.544, 12.953], [6.87, 2.26, 12.528], [10.142, 4.735, 8.288], [2.964, 9.984, 8.587], [9.508, 9.049, 10.925], [4.699, 9.386, 10.397], [0.871, 8.106, 18.536], [0.076, 7.246, 5.494], [9.34, 0.944, 15.722], [6.92, 10.474, 6.506], [5.56, 9.367, 12.867], [5.449, 0.636, 6.84], [6.545, 5.991, 6.78], [4.57, 5.604, 11.832], [3.738, 6.014, 6.503], [5.057, 3.62, 8.254], [6.568, 3.792, 10.308], [7.717, 6.801, 6.024], [5.443, 2.107, 6.161], [2.614, 6.814, 5.67], [1.752, 9.341, 6.136], [2.277, 7.302, 10.288], [5.653, 4.68, 9.318], [9.348, 0.839, 7.479], [1.266, 7.563, 7.863], [7.077, 8.318, 10.847], [9.539, 5.99, 7.468], [3.376, 6.123, 8.088], [1.921, 9.902, 11.102], [9.363, 4.919, 11.108], [9.103, 8.836, 6.609], [2.604, 0.791, 11.606], [0.223, 1.857, 9.614], [10.342, 3.314, 7.508], [9.425, 1.806, 11.919], [6.783, 3.741, 11.914], [9.23, 7.217, 6.424], [4.038, 9.626, 13.461], [5.617, 8.55, 11.434], [4.441, 5.194, 10.28], [9.103, 4.564, 9.534], [0.192, 2.406, 11.162], [4.172, 0.146, 9.465], [2.058, 8.341, 11.556], [8.192, 4.482, 12.137], [9.492, 6.488, 11.328], [0.795, 7.879, 12.4], [9.715, 7.899, 12.096], [7.96, 9.428, 8.704], [1.537, 1.926, 11.899], [7.554, 0.362, 10.903], [6.523, 4.466, 6.212], [3.907, 4.44, 6.075], [3.986, 0.092, 6.321], [8.081, 9.46, 10.299], [1.427, 7.761, 6.246], [8.323, 10.082, 7.277], [5.546, 4.554, 12.602], [5.215, 7.055, 11.842], [5.176, 6.732, 6.313], [1.083, 5.178, 8.899], [6.45, 5.825, 8.43], [5.37, 0.556, 8.46], [7.616, 1.304, 20.363], [5.848, 8.011, 16.788], [7.529, 4.185, 22.683], [5.186, 3.928, 16.896], [4.413, 0.18, 16.724], [0.417, 5.473, 18.903], [7.529, 7.966, 24.062], [0.534, 6.719, 22.481], [4.029, 4.191, 22.693], [5.78, 5.302, 22.967], [4.027, 7.969, 24.068], [9.201, 7.983, 20.133], [5.779, 0.058, 22.975], [0.529, 4.19, 22.693], [9.279, 1.42, 24.455], [2.108, 2.695, 20.686], [2.278, 1.425, 24.462], [4.029, 2.721, 24.086], [5.779, 1.422, 24.453], [0.487, 6.976, 20.225], [7.583, 6.922, 20.394], [0.479, 2.995, 18.766], [2.279, 9.117, 24.499], [2.279, 3.87, 24.506], [4.386, 6.295, 18.434], [2.334, 0.226, 20.829], [9.275, 3.865, 24.504], [0.532, 9.444, 22.683], [4.021, 1.472, 22.499], [6.077, 1.041, 16.409], [2.278, 6.675, 24.446], [4.099, 9.639, 15.047], [7.528, 1.467, 22.497], [9.154, 2.753, 20.435], [2.536, 4.321, 17.259], [5.625, 5.416, 20.761], [6.711, 2.882, 19.475], [5.792, 4.439, 18.898], [3.41, 8.757, 17.461], [4.017, 6.72, 22.482], [7.934, 1.616, 16.89], [0.531, 7.967, 24.067], [5.781, 9.113, 24.494], [2.279, 0.063, 22.98], [7.529, 9.44, 22.676], [5.857, 8.014, 20.303], [9.25, 5.53, 20.851], [4.027, 9.444, 22.683], [2.192, 9.559, 19.086], [0.529, 2.72, 24.087], [3.921, 1.586, 20.385], [9.28, 6.67, 24.434], [0.382, 1.559, 20.329], [9.279, 5.301, 22.966], [2.279, 5.307, 22.971], [4.197, 6.998, 20.469], [5.717, 0.625, 20.841], [5.782, 3.867, 24.505], [8.021, 0.58, 18.526], [2.481, 8.078, 20.438], [5.777, 6.673, 24.433], [0.531, 1.472, 22.5], [7.529, 2.718, 24.083], [2.351, 5.556, 20.744], [9.326, 0.269, 20.917], [9.278, 9.11, 24.492], [0.738, 0.344, 18.749], [9.255, 4.221, 19.07], [9.28, 0.057, 22.976], [3.812, 0.43, 18.681], [7.527, 6.714, 22.479], [2.066, 4.148, 19.306], [0.767, 7.856, 16.32], [4.05, 3.376, 19.328], [3.304, 4.019, 14.739], [6.804, 8.231, 14.561], [4.386, 7.377, 17.022], [3.23, 1.772, 16.363], [8.5, 8.938, 15.995], [9.27, 9.76, 14.748], [1.393, 6.064, 14.803], [0.839, 1.29, 16.653], [7.524, 5.6, 18.848], [0.408, 9.531, 14.829], [3.964, 6.609, 15.461], [3.642, 3.473, 16.36], [3.186, 8.422, 12.76], [8.163, 0.18, 13.55], [8.471, 3.423, 17.405], [9.169, 9.124, 18.15], [8.935, 8.196, 13.458], [2.886, 5.7, 14.381]]}, "structure_after_r2SCAN": {"cell_angstrom": [10.5, 10.5, 30.0], "elements": "O O Si Si Si Si O Si O O O Si O O O O O O O O Si Si Si Si O O O O O O O Si O O O O O O Si O Si O O O Si Si Si Si O O Si Si Si O O O Si O O O O O O Si Si Si O O O O O O Hf O O O Hf O Hf O O Hf Hf O Hf O O O O Hf O Hf Hf O O O O O O O O O O O O O O O O Hf O O Hf Hf O Hf O O O O Hf Hf Hf O Hf Hf Hf Hf O O O O O O Hf O O O O Hf Hf O O Hf Ag O O Ag V O O V O Ag O O O V O O O Ag O V", "tags": "01000011111001110101001001000010001001101101101111101111101100010011000011211122222122212221112211222121211111121222211212121221121122211211212111111111111111111111", "positions_angstrom": [[1.488, 1.186, 7.294], [3.64, 1.269, 10.48], [5.208, 3.607, 6.638], [2.001, 6.512, 8.859], [0.108, 1.765, 7.988], [2.524, 10.424, 7.068], [0.188, 3.988, 11.394], [8.043, 1.079, 12.281], [3.154, 5.564, 12.625], [3.411, 0.438, 13.009], [6.917, 2.241, 12.529], [10.142, 4.735, 8.288], [2.964, 9.984, 8.587], [9.504, 9.03, 10.888], [4.7, 9.364, 10.37], [0.77, 7.476, 18.476], [0.076, 7.246, 5.494], [9.282, 0.617, 15.721], [6.92, 10.474, 6.506], [5.533, 9.325, 12.854], [5.449, 0.636, 6.84], [6.545, 5.991, 6.78], [4.581, 5.559, 11.839], [3.738, 6.014, 6.503], [5.057, 3.62, 8.254], [6.577, 3.789, 10.304], [7.717, 6.801, 6.024], [5.443, 2.107, 6.161], [2.614, 6.814, 5.67], [1.752, 9.341, 6.136], [2.269, 7.284, 10.274], [5.653, 4.68, 9.318], [9.348, 0.839, 7.479], [1.266, 7.563, 7.863], [7.066, 8.314, 10.837], [9.539, 5.99, 7.468], [3.376, 6.123, 8.088], [1.894, 9.884, 11.103], [9.37, 4.885, 11.073], [9.103, 8.836, 6.609], [2.605, 0.748, 11.64], [0.232, 1.84, 9.615], [10.342, 3.314, 7.508], [9.457, 1.778, 11.945], [6.808, 3.722, 11.909], [9.23, 7.217, 6.424], [4.001, 9.495, 13.44], [5.598, 8.519, 11.417], [4.439, 5.169, 10.283], [9.093, 4.514, 9.511], [0.211, 2.38, 11.164], [4.172, 0.146, 9.465], [2.024, 8.314, 11.526], [8.21, 4.481, 12.125], [9.509, 6.461, 11.203], [0.76, 7.847, 12.364], [9.691, 7.845, 12.017], [7.96, 9.428, 8.704], [1.554, 1.907, 11.912], [7.578, 0.372, 10.883], [6.523, 4.466, 6.212], [3.907, 4.44, 6.075], [3.986, 0.092, 6.321], [8.068, 9.455, 10.293], [1.427, 7.761, 6.246], [8.323, 10.082, 7.277], [5.572, 4.522, 12.608], [5.233, 7.011, 11.839], [5.176, 6.732, 6.313], [1.083, 5.178, 8.899], [6.45, 5.825, 8.43], [5.37, 0.556, 8.46], [7.443, 0.728, 20.329], [5.795, 7.489, 16.832], [7.344, 3.562, 22.65], [5.009, 3.463, 16.842], [4.256, -0.247, 16.726], [0.233, 4.863, 18.887], [7.345, 7.342, 24.029], [0.349, 6.096, 22.447], [3.844, 3.567, 22.659], [5.595, 4.678, 22.933], [3.843, 7.345, 24.034], [9.061, 7.379, 20.075], [5.595, -0.566, 22.941], [0.345, 3.566, 22.659], [9.094, 0.796, 24.422], [1.92, 2.098, 20.652], [2.094, 0.801, 24.429], [3.844, 2.097, 24.053], [5.595, 0.798, 24.419], [0.356, 6.374, 20.177], [7.427, 6.344, 20.37], [0.291, 2.384, 18.735], [2.095, 8.494, 24.466], [2.094, 3.246, 24.472], [4.245, 5.772, 18.401], [2.147, -0.375, 20.793], [9.091, 3.242, 24.471], [0.347, 8.82, 22.649], [3.837, 0.848, 22.466], [5.928, 0.574, 16.422], [2.093, 6.051, 24.412], [4.01, 9.283, 15.011], [7.343, 0.844, 22.464], [8.998, 2.151, 20.44], [2.364, 3.803, 17.229], [5.448, 4.825, 20.731], [6.59, 2.351, 19.457], [5.635, 3.878, 18.863], [3.327, 8.269, 17.411], [3.832, 6.096, 22.448], [7.8, 1.127, 16.872], [0.346, 7.344, 24.034], [5.597, 8.49, 24.461], [2.095, -0.56, 22.947], [7.345, 8.816, 22.643], [5.69, 7.43, 20.288], [9.052, 4.928, 20.825], [3.843, 8.821, 22.649], [2.027, 8.976, 19.038], [0.344, 2.097, 24.054], [3.733, 1.016, 20.366], [9.096, 6.046, 24.401], [0.201, 0.93, 20.295], [9.094, 4.677, 22.933], [2.094, 4.684, 22.938], [4.036, 6.417, 20.449], [5.537, 0.054, 20.788], [5.598, 3.243, 24.472], [7.906, 0.066, 18.485], [2.325, 7.495, 20.406], [5.593, 6.049, 24.4], [0.346, 0.848, 22.466], [7.344, 2.095, 24.05], [2.166, 4.959, 20.698], [9.135, -0.34, 20.88], [9.093, 8.487, 24.459], [0.55, -0.289, 18.708], [9.064, 3.635, 19.082], [9.096, -0.566, 22.942], [3.588, -0.066, 18.646], [7.343, 6.09, 22.445], [1.888, 3.542, 19.273], [0.521, 7.432, 16.261], [3.894, 2.808, 19.32], [3.144, 3.655, 14.648], [6.651, 8.037, 14.574], [4.313, 6.892, 17.031], [3.113, 1.338, 16.27], [8.39, 8.657, 15.91], [9.211, 9.504, 14.696], [1.306, 5.782, 14.718], [0.763, 0.966, 16.703], [7.343, 5.053, 18.822], [0.331, 9.234, 14.805], [3.889, 6.184, 15.442], [3.479, 3.043, 16.265], [3.182, 8.33, 12.668], [8.183, 0.076, 13.502], [8.269, 2.931, 17.385], [8.936, 8.515, 18.112], [8.848, 8.059, 13.355], [2.801, 5.357, 14.336]]}, "run_times": ["melt and quench of 2 cells with the learned potential PET-MAD, 64 runs (164 atoms): 2,254 to 5,257 s each on 4 vCPUs (AMD EPYC, Intel Xeon).", "r²SCAN relaxation, 126 runs (164 atoms): 85 to 1,202 s each on 16 vCPUs (AMD EPYC, Intel Xeon).", "HSE06 single point, 4 runs (164 atoms): 884 to 1,703 s each on 16 vCPUs (Intel Xeon)."]}